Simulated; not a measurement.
{"material": "amorphous SiO₂/largely crystalline HfO₂ with an oxide layer of 75% Be and 25% Y", "family": "dipole layers between amorphous silica and largely crystalline hafnia", "design": {"dopant": "Be", "codopant": "Y", "share": 25}, "added_cations_1e14_per_cm2": {"Be": 5.44, "Y": 1.81}, "method": "Learned potentials made this structure. NEP89 quenched the two films, and PET-MAD relaxed them, and then, with every mass set to 25 u, melted the middle of the stack at 5000 K, held it at 3200 K for 4.5 ps, cooled it to 1400 K in 9 ps and then to 100 K, and relaxed it. r²SCAN at 500 eV (PAW, Γ point, dipole correction) then relaxed it for up to 12 steps, towards 0.12 eV/Å. Atoms tagged 0 stayed where the potentials put them, and those tagged 2 moved as one body. The undoped stacks' and crystalline oxides' values were calculated beforehand in the DFT code, with the same PAW files. A threshold shift is the vacuum step of a blank, which is the same stack with a layer of HfO₂, less this stack's.", "check_against_measurements": "This method missed its check: for six elements, differences between mean shifts were 0.32 V off, where 0.25 was allowed and predicting no change gives 0.44. That supports a large change's direction, and not its size. The other quantities are unchecked. No measured shift was compared for Be. Measured with Y alone, in other stacks: −0.14 V for 0.1 nm of its oxide, and −0.22 V for 0.7 nm (Zheng et al., IEEE Transactions on Electron Devices, 2022).", "limits": "There is no silicon channel, gate metal or fixed charge, and the layer was put at the interface by hand. The potentials have no explicit long-range electrostatics. PET-MAD's energies favour large dipoles more than r²SCAN's do, so it probably exaggerates differences between layers. The slab's free faces can set its gap. The melt's height is fixed by an assumed volume for each oxide, which the added thickness mostly repeats.", "note": "This is one small glass. Its step scatters from glass to glass by 0.6 to 1.2 V, depending on the layer, so only the mean of many is a prediction. A state's shares are as the DFT code divides it among the atoms, and another division would give other shares.", "zero_of_the_shifts": "The blank only adds HfO₂ to HfO₂, which should shift nothing, yet its vacuum step lies 0.26 ± 0.05 V from that of the stack with no layer, for an unknown cause. So the zero of these shifts is unsure by about that much, and those from the blank were mostly more negative than the measured ones. This layer's mean shift is negative from the blank and positive from the stack with no layer, so the calculation doesn't show which way it moves a threshold.", "threshold_shift_of_all_cells_V": {"mean": -0.084, "standard_error": 0.073, "cells": 128, "mean_from_the_stack_with_no_layer": 0.18}, "r2SCAN": {"vacuum_step_hafnia_less_silica_eV": -1.646, "slab_gap_eV": 3.91, "highest_filled_state_shares": {"O": 0.96, "Si": 0.0, "Hf": 0.04, "Be": 0.0, "Y": 0.0}, "lowest_empty_state_shares": {"O": 0.39, "Si": 0.0, "Hf": 0.6, "Be": 0.0, "Y": 0.0}, "threshold_shift_V": 0.37, "largest_force_left_eV_per_angstrom": 0.085, "dopants": {"Be": {"effective_coordination_number": 3.37, "oxygen_bond_angstrom": 1.602, "share_of_its_oxygens_on_Si": 0.47, "share_of_its_oxygens_on_Hf": 0.68}, "Y": {"effective_coordination_number": 5.07, "oxygen_bond_angstrom": 2.255, "share_of_its_oxygens_on_Si": 0.4, "share_of_its_oxygens_on_Hf": 0.5}}, "Si_O_Si_bridges": 41, "oxygens_on_one_Si": 14, "O_O_bonds": 0}, "structure_from_the_learned_potentials": {"cell_angstrom": [10.5, 10.5, 28.0], "elements": "O O O O O O Si O Si Si Si O O O O O Si Si Si O O O O O O Si Si Si O O O Si O O O O Si O O O O Si O O O O Si Si O O Si Si O O Si O O O O O Si Si Si Si O O O Si O O O Si O O Hf O O Hf Hf Hf O O O Hf O O O O Hf O O O Hf O O Hf O O O O Hf O Hf O O Hf O O O O O O Hf Hf Hf O Hf Hf O O O Hf Hf O Hf O O O Hf O Hf O O O O O O O O Hf Hf O O Hf O O O Be Be O O O Be Be Be O Be Y O O Y", "tags": "01000110010010111010110110011101111010000110111101110000110000011010101022221112112112212212212122211122122221112211111112221112121121212122221111111111111111111", "positions_angstrom": [[2.609, 7.785, 8.206], [5.548, 3.789, 9.851], [5.663, 5.964, 8.423], [4.306, 8.141, 6.258], [8.296, 1.01, 6.095], [1.214, 6.827, 10.127], [9.793, 2.134, 11.435], [8.242, 5.737, 7.418], [5.286, 4.387, 8.357], [7.698, 1.28, 13.145], [10.488, 8.053, 6.372], [6.395, 3.799, 7.348], [2.499, 2.499, 12.024], [2.153, 3.563, 5.638], [3.967, 4.732, 11.662], [1.166, 9.52, 9.574], [2.528, 3.981, 11.476], [8.825, 5.439, 5.932], [1.267, 8.0, 9.041], [3.838, 4.085, 7.695], [5.113, 0.744, 10.368], [10.438, 2.423, 12.895], [0.274, 1.742, 5.928], [6.445, 0.323, 12.769], [8.194, 8.513, 11.856], [6.728, 1.001, 6.425], [0.624, 3.317, 6.172], [4.746, 5.118, 15.35], [7.551, 7.067, 9.753], [10.212, 0.683, 10.818], [6.477, 1.127, 8.053], [5.924, 0.071, 9.169], [10.147, 8.575, 13.705], [7.061, 9.641, 9.841], [6.508, 4.587, 12.403], [6.797, 8.0, 7.442], [0.974, 3.17, 9.207], [1.538, 8.068, 5.854], [9.853, 0.628, 8.123], [2.889, 5.972, 6.183], [6.051, 10.086, 6.001], [1.007, 6.469, 11.678], [1.473, 1.622, 9.094], [4.785, 4.361, 5.278], [3.83, 0.203, 12.653], [2.151, 4.022, 9.886], [5.121, 0.889, 11.967], [0.405, 0.43, 9.373], [9.567, 6.902, 5.634], [10.186, 3.196, 10.254], [7.005, 8.274, 10.753], [9.094, 7.639, 12.836], [9.976, 4.324, 5.602], [4.895, 9.647, 8.323], [7.15, 6.618, 8.236], [6.222, 2.207, 5.441], [0.909, 3.138, 15.92], [5.598, 8.062, 11.514], [7.487, 4.775, 5.169], [0.604, 3.731, 7.727], [3.409, 4.463, 6.161], [5.507, 8.925, 7.004], [6.265, 3.812, 5.727], [5.379, 3.943, 11.466], [1.483, 5.018, 12.159], [0.049, 7.833, 8.024], [7.231, 2.486, 14.192], [2.859, 7.511, 6.623], [8.421, 9.196, 15.921], [9.984, 9.557, 6.023], [8.185, 6.865, 13.914], [9.77, 0.587, 6.516], [8.805, 3.71, 20.817], [1.812, 8.961, 20.824], [7.055, 10.374, 21.302], [3.555, 1.315, 22.831], [10.383, 0.468, 19.176], [0.187, 1.692, 14.698], [1.84, 1.789, 18.942], [5.307, 2.462, 22.405], [8.894, 1.354, 17.003], [9.317, 6.248, 17.079], [3.56, 9.006, 22.782], [9.852, 9.883, 17.367], [3.426, 7.94, 17.938], [1.808, 6.239, 21.014], [7.058, 6.565, 22.826], [0.197, 3.022, 18.705], [7.057, 5.124, 21.301], [1.808, 3.711, 20.82], [8.302, 3.674, 18.003], [5.31, 3.708, 20.818], [3.556, 10.374, 21.305], [6.702, 7.121, 16.662], [8.807, 8.958, 20.82], [7.574, 2.757, 16.318], [0.058, 6.565, 22.828], [5.306, 0.987, 21.016], [7.057, 1.316, 22.827], [7.163, 0.788, 19.194], [10.418, 4.411, 17.243], [3.543, 5.668, 19.188], [8.806, 2.462, 22.402], [3.558, 3.756, 22.776], [3.944, 3.735, 15.121], [1.809, 7.71, 22.406], [1.807, 0.988, 21.016], [0.056, 1.316, 22.829], [3.559, 6.563, 22.827], [5.956, 2.163, 17.165], [9.001, 4.197, 15.601], [3.012, 3.148, 17.923], [0.057, 10.375, 21.305], [3.557, 5.124, 21.3], [8.746, 6.925, 18.917], [6.943, 6.198, 19.171], [5.336, 0.525, 18.169], [3.007, 2.244, 16.048], [5.878, 9.135, 17.706], [1.624, 0.922, 17.222], [4.555, 5.444, 16.963], [5.308, 7.711, 22.402], [1.807, 2.461, 22.404], [0.056, 9.007, 22.78], [5.258, 7.041, 18.139], [0.783, 8.462, 17.819], [8.413, 8.717, 18.249], [8.807, 0.986, 21.014], [1.844, 6.899, 18.76], [5.305, 8.959, 20.817], [7.976, 5.999, 15.592], [2.121, 1.34, 14.376], [5.308, 6.236, 21.012], [8.199, 1.998, 11.772], [7.055, 9.007, 22.777], [2.462, 8.706, 14.563], [7.057, 3.758, 22.778], [3.555, 0.5, 19.198], [0.054, 3.758, 22.775], [0.057, 5.126, 21.302], [8.808, 7.711, 22.405], [8.808, 6.238, 21.014], [0.01, 5.846, 19.245], [8.837, 2.01, 19.06], [4.079, 0.573, 16.448], [5.194, 2.487, 12.194], [0.168, 10.264, 15.529], [1.254, 8.388, 13.7], [7.308, 8.686, 16.962], [9.947, 6.554, 12.028], [1.858, 7.601, 12.48], [6.395, 4.632, 15.182], [2.776, 1.339, 12.937], [3.246, 4.766, 17.864], [9.363, 9.659, 14.728], [1.75, 5.454, 17.372], [6.679, 3.885, 13.712], [2.517, 9.463, 16.522], [8.879, 0.547, 13.985], [4.502, 6.376, 14.417], [4.031, 7.958, 13.037]]}, "structure_after_r2SCAN": {"cell_angstrom": [10.5, 10.5, 28.0], "elements": "O O O O O O Si O Si Si Si O O O O O Si Si Si O O O O O O Si Si Si O O O Si O O O O Si O O O O Si O O O O Si Si O O Si Si O O Si O O O O O Si Si Si Si O O O Si O O O Si O O Hf O O Hf Hf Hf O O O Hf O O O O Hf O O O Hf O O Hf O O O O Hf O Hf O O Hf O O O O O O Hf Hf Hf O Hf Hf O O O Hf Hf O Hf O O O Hf O Hf O O O O O O O O Hf Hf O O Hf O O O Be Be O O O Be Be Be O Be Y O O Y", "tags": "01000110010010111010110110011101111010000110111101110000110000011010101022221112112112212212212122211122122221112211111112221112121121212122221111111111111111111", "positions_angstrom": [[2.609, 7.785, 8.206], [5.562, 3.791, 9.836], [5.663, 5.964, 8.423], [4.306, 8.141, 6.258], [8.296, 1.01, 6.095], [1.143, 6.948, 10.197], [9.828, 2.258, 11.394], [8.242, 5.737, 7.418], [5.286, 4.387, 8.357], [7.729, 1.579, 13.151], [10.488, 8.053, 6.372], [6.395, 3.799, 7.348], [2.575, 2.635, 11.977], [2.153, 3.563, 5.638], [3.994, 4.876, 11.591], [1.177, 9.578, 9.551], [2.56, 4.122, 11.438], [8.825, 5.439, 5.932], [1.262, 8.045, 9.037], [3.838, 4.085, 7.695], [5.185, 0.786, 10.382], [10.535, 2.604, 12.815], [0.274, 1.742, 5.928], [6.529, 0.542, 12.808], [8.41, 8.698, 11.646], [6.728, 1.001, 6.425], [0.624, 3.317, 6.172], [4.8, 5.61, 15.26], [7.568, 7.09, 9.744], [10.212, 0.784, 10.809], [6.477, 1.127, 8.053], [5.932, 0.082, 9.153], [10.198, 8.954, 13.696], [7.139, 9.698, 9.731], [6.521, 4.815, 12.301], [6.797, 8.0, 7.442], [1.008, 3.231, 9.201], [1.538, 8.068, 5.854], [9.853, 0.628, 8.123], [2.889, 5.972, 6.183], [6.051, 10.086, 6.001], [1.049, 6.618, 11.764], [1.491, 1.676, 9.114], [4.785, 4.361, 5.278], [3.912, 0.379, 12.665], [2.161, 4.131, 9.858], [5.211, 1.051, 11.959], [0.41, 0.488, 9.368], [9.567, 6.902, 5.634], [10.209, 3.303, 10.213], [7.12, 8.374, 10.686], [9.178, 7.978, 12.831], [9.976, 4.324, 5.602], [4.895, 9.647, 8.323], [7.15, 6.618, 8.236], [6.222, 2.207, 5.441], [1.038, 3.671, 15.674], [5.738, 8.275, 11.512], [7.487, 4.775, 5.169], [0.604, 3.731, 7.727], [3.409, 4.463, 6.161], [5.507, 8.925, 7.004], [6.265, 3.812, 5.727], [5.401, 4.086, 11.422], [1.533, 5.148, 12.169], [0.049, 7.833, 8.024], [7.234, 2.83, 14.127], [2.859, 7.511, 6.623], [8.429, 9.724, 15.97], [9.984, 9.557, 6.023], [8.095, 7.429, 13.884], [9.77, 0.587, 6.516], [8.767, 4.708, 20.745], [1.774, 9.959, 20.752], [7.018, 11.373, 21.23], [3.518, 2.313, 22.759], [10.374, 1.229, 19.091], [0.271, 2.077, 14.667], [1.847, 2.478, 18.799], [5.269, 3.46, 22.333], [8.933, 1.951, 16.93], [9.501, 6.742, 16.775], [3.523, 10.004, 22.71], [9.805, 10.441, 17.415], [3.434, 8.557, 17.782], [1.771, 7.237, 20.942], [7.02, 7.564, 22.754], [0.197, 3.724, 18.506], [7.019, 6.123, 21.228], [1.77, 4.709, 20.747], [8.222, 4.343, 17.817], [5.272, 4.706, 20.746], [3.519, 11.372, 21.233], [6.938, 7.517, 16.793], [8.769, 9.957, 20.748], [7.56, 3.255, 16.199], [0.021, 7.564, 22.756], [5.268, 1.986, 20.944], [7.02, 2.314, 22.754], [7.172, 1.473, 19.078], [10.577, 4.947, 16.92], [3.544, 6.369, 19.07], [8.768, 3.461, 22.33], [3.521, 4.755, 22.704], [3.971, 4.263, 14.973], [1.772, 8.708, 22.334], [1.77, 1.987, 20.944], [0.019, 2.315, 22.757], [3.521, 7.562, 22.755], [5.93, 2.642, 17.012], [9.044, 4.636, 15.384], [3.018, 3.802, 17.77], [0.02, 11.374, 21.232], [3.52, 6.123, 21.228], [8.641, 7.224, 18.596], [6.834, 6.647, 19.151], [5.342, 1.021, 18.09], [3.119, 2.756, 15.962], [5.945, 9.6, 17.677], [1.674, 1.58, 17.101], [4.585, 5.99, 16.858], [5.27, 8.709, 22.33], [1.77, 3.46, 22.332], [0.019, 10.005, 22.708], [5.22, 7.565, 18.103], [0.825, 9.139, 17.762], [8.507, 9.113, 18.291], [8.77, 1.984, 20.942], [1.814, 7.564, 18.618], [5.268, 9.958, 20.745], [8.006, 6.416, 15.474], [2.225, 1.655, 14.395], [5.27, 7.235, 20.94], [8.24, 2.224, 11.751], [7.017, 10.006, 22.704], [2.475, 9.132, 14.452], [7.02, 4.757, 22.706], [3.565, 1.268, 19.105], [0.017, 4.756, 22.703], [0.019, 6.124, 21.229], [8.77, 8.709, 22.333], [8.77, 7.236, 20.942], [-0.0, 6.581, 19.145], [8.835, 2.759, 18.936], [4.122, 1.034, 16.399], [5.25, 2.644, 12.183], [0.202, 10.688, 15.568], [1.295, 8.692, 13.635], [7.369, 9.14, 16.993], [10.038, 6.724, 12.311], [1.915, 7.782, 12.503], [6.424, 5.041, 15.095], [2.857, 1.534, 12.947], [3.252, 5.409, 17.743], [9.413, 10.062, 14.76], [1.785, 6.086, 17.229], [6.704, 4.222, 13.643], [2.453, 10.044, 16.335], [8.929, 0.918, 14.01], [4.662, 6.892, 14.349], [4.081, 8.396, 12.941]]}, "run_times": ["melt and quench of 2 cells with the learned potential PET-MAD, 64 runs (161 atoms): 2,073 to 7,025 s each on 4 vCPUs (AMD EPYC, Intel Xeon).", "r²SCAN relaxation, 128 runs (161 atoms): 112 to 794 s each on 16 vCPUs (AMD EPYC, Intel Xeon).", "HSE06 single point, 4 runs (161 atoms): 350 to 705 s each on 16 vCPUs (AMD EPYC, Intel Xeon)."]}